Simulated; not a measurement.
{"formula": "Rb2KInF6", "space_group": "I4/m", "property": "Seebeck coefficient against doping and temperature", "of": {"carriers": "electrons"}, "method": {"name": "Boltzmann equation at a constant relaxation time, on HSE06's bands with spin–orbit coupling, as our own script fitted them to its levels and r²SCAN's", "program": "The DFT code and BoltzTraP2 26.3.1", "known_error": "In our only tests with gaps over 1 eV in r²SCAN, on three oxides and TiCoSb, whose gaps reach 2.2 eV, it fell short of all 14 measured coefficients, typically by a third."}, "notes": ["BoltzTraP2 interpolated the bands from 171 k-points that symmetry leaves distinct, and misses further points near the edges by about 2 meV.", "Each mass is that of one parabolic band with as many electrons and the same conductivity or Seebeck coefficient.", "The values without an axis are for grains of all orientations side by side.", "While one sign of carrier conducts, the coefficient depends on how the relaxation time changes with energy, and not on its length. The second set of values has scattering in proportion to the density of states, which in doped crystals missed measurements by more, nearly always falling short, and sometimes had the wrong sign.", "The highest power factor is sought among the dopings of 10¹⁷ to 10²¹ per cm³ that give the coefficient the carriers' own sign, and leave the Fermi level within 0.5 eV of the gap.", "Doping only moves the Fermi level in the static crystal's bands, which is crude at 10²¹ per cm³. Phonon drag and polarons are left out, and whether the crystal can be so doped or so heated isn't calculated.", "The remaining notes are on the crystal's structure and ground state.", "The gap of a halide in r²SCAN is typically 25 to 35% too narrow, by our tests."], "caution": "Some of these results are doubtful; see the notes after them.", "values": {"net_doping_per_cm3": [1e+18, 1e+19, 1e+20, 1e+21], "seebeck_coefficient_microvolt_per_K": {"300 K": [-417, -226, -75, null], "600 K": [-508, -312, -134, null], "900 K": [-561, -364, -177, null]}, "seebeck_coefficient_with_scattering_by_density_of_states_microvolt_per_K": {"300 K": [-368, -182, -50, null], "600 K": [-459, -265, -97, null], "900 K": [-511, -315, -134, null]}, "seebeck_coefficient_by_axis_microvolt_per_K": {"a": {"300 K": [-417, -225, -76, null], "600 K": [-508, -312, -134, null], "900 K": [-561, -364, -178, null]}, "c": {"300 K": [-418, -226, -75, null], "600 K": [-508, -312, -134, null], "900 K": [-560, -363, -177, null]}}, "conductivity_over_relaxation_time_1e18_per_ohm_m_s": {"300 K": [0.05, 0.5, 4.9, null], "600 K": [0.049, 0.49, 4.8, null], "900 K": [0.048, 0.48, 4.7, null]}, "conductivity_over_relaxation_time_by_axis_1e18_per_ohm_m_s": {"a": {"300 K": [0.05, 0.5, 4.9, null], "600 K": [0.049, 0.49, 4.8, null], "900 K": [0.048, 0.48, 4.7, null]}, "c": {"300 K": [0.049, 0.49, 4.8, null], "600 K": [0.048, 0.48, 4.7, null], "900 K": [0.047, 0.47, 4.6, null]}}, "fermi_level_above_the_conduction_band_bottom_eV": {"300 K": [-0.06, 0.01, 0.13, null], "600 K": [-0.17, -0.05, 0.12, null], "900 K": [-0.31, -0.13, 0.09, null]}, "conductivity_mass_in_electron_masses": {"300 K": [0.56, 0.56, 0.58, null], "600 K": [0.58, 0.58, 0.59, null], "900 K": [0.59, 0.59, 0.6, null]}, "seebeck_mass_in_electron_masses": {"300 K": [0.55, 0.55, 0.56, null], "600 K": [0.56, 0.56, 0.56, null], "900 K": [0.56, 0.56, 0.56, null]}, "highest_power_factor_over_relaxation_time_1e10_W_per_m_K2_s": {"300 K": 3.1, "600 K": 8.6, "900 K": 15}, "doping_at_that_power_factor_per_cm3": {"300 K": 4e+19, "600 K": 1e+20, "900 K": 2e+20}, "seebeck_coefficient_at_that_power_factor_microvolt_per_K": {"300 K": -128, "600 K": -134, "900 K": -137}, "gap_of_these_bands_eV": 7.63}, "structure": {"cell": {"a": 6.35, "c": 9.264}, "sites": [["Rb", "4d", 0, 0.5, 0.25], ["K", "2a", 0, 0, 0], ["In", "2b", 0, 0, 0.5], ["F", "4e", 0, 0, 0.2748], ["F", "8h", 0.2148, 0.3396, 0]], "relaxed_in": "r²SCAN", "starting_structure": "a measured one from the Crystallography Open Database"}, "ground_state": {"method": "r²SCAN", "program": "dft", "energy_above_hull_meV_per_atom": 0, "magnetic_order": "none"}, "notes_on_the_results": {"notes": ["The bands are r²SCAN's, corrected by a fit to HSE06's own levels at 62 k-points. Near the edges the fit misses a point that is left out of it by about 11 meV, on average.", "The bands have a gap of 7.63 eV, against a gap of 6.36 eV in r²SCAN with spin–orbit coupling.", "Within 0.3 eV of their bottom, the conduction bands have minima at Γ (one valley). Near the valence band's top the fit misses one of HSE06's own levels by 46 meV.", "A null Seebeck coefficient at one doping is where the Fermi level would lie over 0.5 eV beyond the gap, which wasn't calculated."]}, "run_times": {"this_property": ["r²SCAN+SOC single point with band energies, 5 runs (10 atoms, 4×4×4 k-mesh): from 6 s (bands at 6 k-points) to 31 s (bands at 71 k-points) on 16 vCPUs (Intel Xeon), summing to 77 s.", "r²SCAN+SOC single point with band energies (10 atoms, 4×4×4 k-mesh, bands at 3 k-points): 25 s on 4 vCPUs (Intel Xeon).", "Gaussian-process model of a hybrid's correction to the bands, 4 runs: 1 to 3 s each on 4 vCPUs (AMD EPYC), summing to 7 s.", "HSE06+SOC single point with band energies, 3 runs (10 atoms, 3×3×3 k-mesh, light settings): from 42 s (bands at 17 k-points) to 69 s (bands at 22 k-points) on 16 vCPUs (Intel Xeon), summing to 2.8 min.", "BoltzTraP2, band interpolation and Boltzmann transport (10 atoms, 15 bands, 171 irreducible k-points): 7 s on 4 vCPUs (AMD EPYC).", "BoltzTraP2, band interpolation and search for valleys (10 atoms, 15 bands, 171 irreducible k-points): 3 s on 4 vCPUs (AMD EPYC).", "Together these used 67 vCPU-minutes."]}}